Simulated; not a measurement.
{"formula": "C19H15NO5", "space_group": "P-1", "property": "electric field gradients and quadrupole couplings", "method": {"name": "r²SCAN+rVV10", "program": "dft", "known_error": "In our tests on 74 crystals, 83 quadrupole couplings of various elements lay typically 10% from the measured ones, and within 25% four times in five, though small ones can be far off."}, "notes": ["The gradients are for atoms at rest. Vzz is the tensor's principal value of largest size. A coupling is the size of eQVzz/h, for the isotope's tabulated quadrupole moment Q (Stone, IAEA, INDC(NDS)-0833, 2021). A site's number counts its element's sites in the structure's order.", "Our tests had no ²H, and no ¹⁴N in a molecule. Where water or a CH₃, NH₃ or NH₄ group turns, a measured coupling is an average, and can be far smaller.", "The remaining notes are on the crystal's structure and ground state.", "In a crystal of molecules, the gap in r²SCAN+rVV10 was typically 35 to 45% narrower than by G₀W₀ in our tests."], "caution": "Some of these results are doubtful; see the notes after them.", "values": {"sites": {"C1": {"Vzz_1e21_V_per_m2": 5.24, "asymmetry": 0.07}, "C2": {"Vzz_1e21_V_per_m2": 3.22, "asymmetry": 0.06}, "C3": {"Vzz_1e21_V_per_m2": 3.23, "asymmetry": 0.09}, "C4": {"Vzz_1e21_V_per_m2": 3.17, "asymmetry": 0.26}, "C5": {"Vzz_1e21_V_per_m2": 2.94, "asymmetry": 0.11}, "C6": {"Vzz_1e21_V_per_m2": 3.14, "asymmetry": 0.07}, "C7": {"Vzz_1e21_V_per_m2": 3.31, "asymmetry": 0.19}, "C8": {"Vzz_1e21_V_per_m2": 3.07, "asymmetry": 0.81}, "C9": {"Vzz_1e21_V_per_m2": -3.01, "asymmetry": 0.79}, "C10": {"Vzz_1e21_V_per_m2": 2.98, "asymmetry": 0.22}, "C11": {"Vzz_1e21_V_per_m2": 3.36, "asymmetry": 0.06}, "C12": {"Vzz_1e21_V_per_m2": 5.19, "asymmetry": 0.03}, "C13": {"Vzz_1e21_V_per_m2": 3.79, "asymmetry": 0.17}, "C14": {"Vzz_1e21_V_per_m2": 2.08, "asymmetry": 0.34}, "C15": {"Vzz_1e21_V_per_m2": -2.69, "asymmetry": 0.73}, "C16": {"Vzz_1e21_V_per_m2": 2.41, "asymmetry": 0.42}, "C17": {"Vzz_1e21_V_per_m2": -3.04, "asymmetry": 0.03}, "C18": {"Vzz_1e21_V_per_m2": -0.59, "asymmetry": 0.34}, "C19": {"Vzz_1e21_V_per_m2": -3.04, "asymmetry": 0.98}, "H1": {"Vzz_1e21_V_per_m2": 2.93, "asymmetry": 0.04, "isotope": "2H", "quadrupole_coupling_size_MHz": 0.202, "highest_NQR_line_MHz": 0.154}, "H2": {"Vzz_1e21_V_per_m2": 2.82, "asymmetry": 0.04, "isotope": "2H", "quadrupole_coupling_size_MHz": 0.195, "highest_NQR_line_MHz": 0.148}, "H3": {"Vzz_1e21_V_per_m2": 2.75, "asymmetry": 0.09, "isotope": "2H", "quadrupole_coupling_size_MHz": 0.19, "highest_NQR_line_MHz": 0.147}, "H4": {"Vzz_1e21_V_per_m2": 2.72, "asymmetry": 0.08, "isotope": "2H", "quadrupole_coupling_size_MHz": 0.188, "highest_NQR_line_MHz": 0.145}, "H5": {"Vzz_1e21_V_per_m2": 2.77, "asymmetry": 0.09, "isotope": "2H", "quadrupole_coupling_size_MHz": 0.192, "highest_NQR_line_MHz": 0.148}, "H6": {"Vzz_1e21_V_per_m2": 2.82, "asymmetry": 0.06, "isotope": "2H", "quadrupole_coupling_size_MHz": 0.195, "highest_NQR_line_MHz": 0.149}, "H7": {"Vzz_1e21_V_per_m2": 2.87, "asymmetry": 0.04, "isotope": "2H", "quadrupole_coupling_size_MHz": 0.199, "highest_NQR_line_MHz": 0.151}, "H8": {"Vzz_1e21_V_per_m2": 2.65, "asymmetry": 0.07, "isotope": "2H", "quadrupole_coupling_size_MHz": 0.183, "highest_NQR_line_MHz": 0.141}, "H9": {"Vzz_1e21_V_per_m2": 2.87, "asymmetry": 0.06, "isotope": "2H", "quadrupole_coupling_size_MHz": 0.198, "highest_NQR_line_MHz": 0.152}, "H10": {"Vzz_1e21_V_per_m2": 2.82, "asymmetry": 0.08, "isotope": "2H", "quadrupole_coupling_size_MHz": 0.195, "highest_NQR_line_MHz": 0.15}, "H11": {"Vzz_1e21_V_per_m2": 2.85, "asymmetry": 0.05, "isotope": "2H", "quadrupole_coupling_size_MHz": 0.197, "highest_NQR_line_MHz": 0.15}, "H12": {"Vzz_1e21_V_per_m2": 2.65, "asymmetry": 0.09, "isotope": "2H", "quadrupole_coupling_size_MHz": 0.183, "highest_NQR_line_MHz": 0.142}, "H13": {"Vzz_1e21_V_per_m2": 2.78, "asymmetry": 0.08, "isotope": "2H", "quadrupole_coupling_size_MHz": 0.192, "highest_NQR_line_MHz": 0.148}, "H14": {"Vzz_1e21_V_per_m2": 2.8, "asymmetry": 0.09, "isotope": "2H", "quadrupole_coupling_size_MHz": 0.193, "highest_NQR_line_MHz": 0.149}, "H15": {"Vzz_1e21_V_per_m2": 2.87, "asymmetry": 0.07, "isotope": "2H", "quadrupole_coupling_size_MHz": 0.198, "highest_NQR_line_MHz": 0.152}, "O1": {"Vzz_1e21_V_per_m2": 15.6, "asymmetry": 0.38, "isotope": "17O", "quadrupole_coupling_size_MHz": 9.63, "highest_NQR_line_MHz": 2.81}, "O2": {"Vzz_1e21_V_per_m2": -16.5, "asymmetry": 0.12, "isotope": "17O", "quadrupole_coupling_size_MHz": 10.2, "highest_NQR_line_MHz": 3.05}, "O3": {"Vzz_1e21_V_per_m2": -13.8, "asymmetry": 0.09, "isotope": "17O", "quadrupole_coupling_size_MHz": 8.53, "highest_NQR_line_MHz": 2.56}, "O4": {"Vzz_1e21_V_per_m2": 15.7, "asymmetry": 0.31, "isotope": "17O", "quadrupole_coupling_size_MHz": 9.7, "highest_NQR_line_MHz": 2.86}, "O5": {"Vzz_1e21_V_per_m2": -14.0, "asymmetry": 0.1, "isotope": "17O", "quadrupole_coupling_size_MHz": 8.68, "highest_NQR_line_MHz": 2.6}, "N": {"Vzz_1e21_V_per_m2": -6.73, "asymmetry": 0.04, "Vzz_axis": "at 88° to its shortest bond (to C)", "isotope": "14N", "quadrupole_coupling_size_MHz": 3.33, "highest_NQR_line_MHz": 2.53}}}, "structure": {"cell": {"a": 8.243, "b": 8.977, "c": 10.557, "alpha": 99.52, "beta": 92.35, "gamma": 102.02}, "sites": [["C", "2i", -0.0038, 0.391, 0.1449], ["C", "2i", 0.0544, 0.0785, 0.7069], ["C", "2i", 0.0686, 0.0532, 0.833], ["C", "2i", 0.1672, 0.1968, 0.6674], ["C", "2i", 0.1939, 0.1466, 0.9206], ["C", "2i", 0.2044, 0.7141, 0.5062], ["C", "2i", 0.2132, 0.5611, 0.4718], ["C", "2i", 0.2816, 0.5867, 0.8445], ["C", "2i", 0.2935, 0.2873, 0.7558], ["C", "2i", 0.3086, 0.2643, 0.8822], ["C", "2i", 0.3213, 0.8283, 0.4638], ["C", "2i", 0.3364, 0.909, 0.1305], ["C", "2i", 0.3334, 0.3537, 0.3526], ["C", "2i", 0.3372, 0.5186, 0.3959], ["C", "2i", 0.4158, 0.5574, 0.7558], ["C", "2i", 0.4484, 0.7904, 0.3924], ["C", "2i", 0.458, 0.635, 0.3587], ["C", "2i", 0.4646, 0.322, 0.2717], ["C", "2i", 0.48, 0.164, 0.2159], ["H", "2i", 0.0192, 0.0407, 0.1385], ["H", "2i", 0.0453, 0.9951, 0.3594], ["H", "2i", 0.0529, 0.6958, 0.9401], ["H", "2i", 0.0632, 0.4971, 0.1166], ["H", "2i", 0.0757, 0.3476, 0.2078], ["H", "2i", 0.1082, 0.7458, 0.5654], ["H", "2i", 0.1246, 0.4691, 0.502], ["H", "2i", 0.1607, 0.2185, 0.5694], ["H", "2i", 0.2058, 0.1271, 1.0187], ["H", "2i", 0.2309, 0.8306, 0.159], ["H", "2i", 0.312, 0.9484, 0.4855], ["H", "2i", 0.3229, 0.9126, 0.028], ["H", "2i", 0.4099, 0.3355, 0.9482], ["H", "2i", 0.4518, 0.8747, 0.1516], ["H", "2i", 0.4619, 0.1204, 0.6398], ["O", "2i", 0.1383, 0.5761, 0.7791], ["O", "2i", 0.2232, 0.2527, 0.3835], ["O", "2i", 0.3068, 0.6091, 0.9605], ["O", "2i", 0.336, 0.0599, 0.2035], ["O", "2i", 0.3901, 0.8669, 0.8193], ["N", "2i", 0.416, 0.4068, 0.7148]], "relaxed_in": "r²SCAN+rVV10", "starting_structure": "a measured one from the Crystallography Open Database"}, "ground_state": {"method": "r²SCAN+rVV10", "program": "dft", "energy_above_hull_meV_per_atom": 233, "magnetic_order": "none"}, "notes_on_the_results": {"notes": ["By Löwdin's projections, N's p orbital along the axis of Vzz holds 1.50 electrons, and the two across it 1.19 each on average. These counts move charge from anions to cations, so they compare only between sites with like neighbours, and to about 0.03 electron. In our tests such counts followed large changes of a gradient, but not always those of about 10%.", "Where the asymmetry is near 1, Vzz's sign and axis say little.", "The remaining notes are on the crystal's structure and ground state.", "Its volume ends 6% smaller than in the measured structure from which it began. The calculation leaves out thermal and zero-point expansion."]}, "run_times": {"this_property": ["r²SCAN+rVV10 single point with electric field gradients (80 atoms, 64 k-points): 94 s on 16 vCPUs (Intel Xeon).", "r²SCAN+rVV10 single point (80 atoms, 64 k-points): 1.7 min on 16 vCPUs (Intel Xeon).", "Together these used 53 vCPU-minutes."]}}